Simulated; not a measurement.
{"material": "amorphous SiO₂/largely crystalline HfO₂ with an oxide layer of Dy, at 3.6×10¹⁴ cations/cm²", "family": "thinner and thicker dipole layers between amorphous silica and largely crystalline hafnia", "design": {"dopant": "Dy", "codopant": null, "share": 50, "cations": 4}, "added_cations_1e14_per_cm2": {"Dy": 3.63}, "method": "Learned potentials made this structure. NEP89 quenched the two films, and PET-MAD relaxed them, and then, with every mass set to 25 u, melted the middle of the stack at 5000 K, held it at 3200 K for 4.5 ps, cooled it to 1400 K in 9 ps and then to 100 K, and relaxed it. r²SCAN in our DFT code at 500 eV (PAW, Γ point, dipole correction) then relaxed it for up to 12 steps, towards 0.12 eV/Å. Atoms tagged 0 stayed where the potentials put them, and those tagged 2 moved as one body. The undoped stacks' and crystalline oxides' values were calculated beforehand in our DFT code, with the same PAW files. A threshold shift is the vacuum step of a blank, which is the same stack with a layer of HfO₂, less this stack's. The learned potential is poor for open 4f shells, so it melted Y in place of Dy, and only the DFT relaxation tells the two apart. There Dy is trivalent, with its 4f electrons held in the core, so their levels are left out of the gap. The blank's layer has as many cations as this one. What HSE06 adds to the blank is taken from a blank with eight. No cell was tested for whether bonds still join the silica to the hafnia.", "check_against_measurements": "At this dose the method failed its check. With La, Al and Y, mean shifts from the blank were 0.165 V off, where predicting no shift gives 0.166, though the three came out in the measured order. From the stack with no layer, which wasn't the check's zero, they were 0.05 V off. The measured values were interpolated or scaled from other doses, and the other elements and quantities are unchecked at this one. Measured with Dy alone, in other stacks: about −0.25 V from a 1 nm cap, of which an unknown share reached the interface (Van Elshocht et al., Journal of Vacuum Science and Technology B 27, 209, 2009).", "limits": "There is no silicon channel, gate metal or fixed charge, and the layer was put at the interface by hand. The potentials have no explicit long-range electrostatics. PET-MAD's energies favour large dipoles more than r²SCAN's do, so it probably exaggerates differences between layers. The slab's free faces can set its gap. The melt's height is fixed by an assumed volume for each oxide, which the added thickness mostly repeats.", "note": "This is one small glass. Its step scatters from glass to glass by 0.6 to 1.2 V, depending on the layer, so only the mean of many is a prediction. A state's shares are as our DFT code divides it among the atoms, and another division would give other shares.", "caution": "Some of these results are doubtful; see the notes after them.", "zero_of_the_shifts": "The blank only adds HfO₂ to HfO₂, which should shift nothing, yet its vacuum step lies 0.21 ± 0.05 V from that of the stack with no layer, for an unknown cause. So the zero of these shifts is unsure by about that much, and those from the blank were mostly more negative than the measured ones. This layer's mean shift is negative from the blank and positive from the stack with no layer, so the calculation doesn't show which way it moves a threshold.", "threshold_shift_of_all_cells_V": {"mean": -0.096, "standard_error": 0.072, "cells": 127, "mean_from_the_stack_with_no_layer": 0.116}, "r2SCAN": {"vacuum_step_hafnia_less_silica_eV": -1.525, "slab_gap_eV": 4.137, "highest_filled_state_shares": {"O": 0.94, "Si": 0.01, "Hf": 0.02, "Dy": 0.04}, "lowest_empty_state_shares": {"O": 0.39, "Si": 0.0, "Hf": 0.61, "Dy": 0.0}, "threshold_shift_V": -0.341, "largest_force_left_eV_per_angstrom": 0.223, "dopants": {"Dy": {"effective_coordination_number": 5.86, "oxygen_bond_angstrom": 2.299, "share_of_its_oxygens_on_Si": 0.33, "share_of_its_oxygens_on_Hf": 0.67}}, "Si_O_Si_bridges": 45, "oxygens_on_one_Si": 6, "O_O_bonds": 0}, "structure_from_the_learned_potentials": {"cell_angstrom": [10.5, 10.5, 28.0], "elements": "O Si O O Si Si O O O O O Si O Si O Si O O Si O O O O Si Si O Si O Si O Si O O O Si Si O O Si O O O Si O Si O Si Si Si O O O Si Si O O O Si O O O O O O O Si O O O O O O O O O Hf Hf O O O O O O O O Hf O O O O O O O Hf O O O O O O Hf Hf O O O O Hf O Hf Hf O O O Hf Hf O O O O Hf O O O Hf O Hf O O O Hf Hf Hf O Hf O Hf O Hf Hf Hf Hf O O Hf O O Dy Dy O O Dy Dy O O", "tags": "1000001100100110001011011011110010101011100100010011000011100010000010102122111222221221122212122111122111111221111212211121222222222211112211111111111111", "positions_angstrom": [[8.417, 9.373, 9.716], [5.124, 1.172, 6.316], [5.323, 3.706, 8.654], [8.865, 1.651, 6.018], [7.66, 2.62, 6.537], [10.136, 1.412, 6.989], [7.771, 0.903, 12.331], [3.609, 0.552, 10.457], [8.237, 4.099, 6.285], [4.528, 6.225, 8.66], [1.061, 8.161, 12.932], [8.641, 9.618, 8.145], [7.549, 8.554, 5.294], [3.501, 1.049, 12.003], [2.962, 2.586, 12.066], [0.167, 6.698, 8.68], [8.772, 8.165, 7.443], [3.753, 8.69, 9.121], [2.838, 9.973, 9.521], [9.89, 0.076, 7.867], [9.75, 4.188, 10.226], [5.025, 1.041, 12.583], [0.75, 8.021, 7.883], [1.693, 7.424, 14.315], [1.245, 9.569, 12.085], [2.434, 0.303, 8.179], [7.256, 8.623, 10.623], [7.933, 7.805, 11.775], [2.295, 3.583, 10.965], [3.364, 4.351, 10.068], [5.025, 7.752, 8.704], [9.002, 6.321, 5.475], [6.225, 1.845, 10.383], [10.246, 2.674, 8.017], [9.352, 1.216, 12.072], [6.013, 2.256, 8.85], [10.32, 10.369, 12.41], [3.163, 4.462, 7.256], [10.305, 2.779, 9.652], [1.36, 4.705, 11.685], [6.204, 9.771, 11.097], [3.552, 1.296, 5.935], [1.809, 5.321, 6.954], [2.448, 0.01, 12.726], [9.44, 5.14, 6.503], [1.423, 5.681, 8.507], [2.34, 0.419, 6.57], [10.398, 5.334, 11.199], [8.935, 7.883, 5.835], [7.305, 10.165, 7.421], [1.591, 9.444, 10.493], [9.673, 5.5, 12.612], [4.047, 4.688, 8.648], [1.264, 8.144, 6.334], [5.156, 1.198, 7.953], [0.493, 4.634, 6.234], [6.29, 7.726, 9.684], [6.321, 0.778, 11.608], [9.556, 1.613, 10.51], [9.471, 5.82, 7.981], [0.996, 1.225, 6.164], [10.416, 8.448, 5.431], [6.508, 7.909, 14.389], [2.024, 6.709, 6.088], [6.22, 2.295, 5.825], [6.49, 9.203, 6.373], [7.465, 2.416, 8.142], [5.609, 8.139, 7.228], [10.437, 6.716, 10.292], [2.268, 9.375, 6.047], [1.379, 2.65, 10.013], [5.518, 10.246, 5.638], [4.425, 5.22, 22.656], [3.321, 1.466, 17.981], [6.909, 10.469, 20.889], [8.384, 3.47, 22.275], [9.434, 3.476, 18.54], [5.611, 8.713, 19.121], [1.076, 5.994, 14.953], [1.659, 3.466, 20.89], [4.427, 8.718, 22.653], [6.906, 3.47, 20.893], [9.632, 3.478, 20.688], [4.427, 1.719, 22.653], [5.029, 7.765, 16.716], [5.794, 5.22, 21.183], [4.384, 10.471, 20.696], [5.79, 3.297, 17.099], [8.207, 5.061, 18.601], [1.659, 6.966, 20.892], [1.985, 1.714, 22.703], [9.679, 1.721, 22.642], [0.194, 3.692, 16.794], [0.546, 5.217, 21.175], [8.574, 0.402, 16.663], [7.239, 8.72, 22.704], [1.984, 5.214, 22.705], [0.386, 1.861, 18.915], [0.006, 7.036, 17.232], [5.624, 1.711, 19.091], [1.558, 2.047, 17.17], [0.549, 8.715, 21.172], [4.381, 6.972, 20.697], [5.114, 5.292, 18.894], [8.336, 8.898, 18.443], [2.687, 3.897, 17.507], [7.045, 1.683, 17.425], [5.65, 5.215, 15.323], [9.028, 6.989, 18.573], [0.549, 1.716, 21.172], [7.24, 1.718, 22.703], [5.835, 0.092, 16.981], [1.177, 1.782, 15.305], [9.556, 0.002, 18.541], [4.397, 3.391, 18.476], [1.985, 8.717, 22.703], [3.131, 9.035, 18.454], [6.908, 6.969, 20.893], [1.662, 10.467, 20.887], [4.953, 6.95, 14.953], [8.33, 1.685, 18.952], [8.497, 5.165, 14.99], [9.678, 5.222, 22.649], [1.234, 5.383, 17.166], [9.679, 8.718, 22.644], [8.385, 6.968, 22.276], [4.379, 3.475, 20.698], [9.632, 6.97, 20.688], [7.237, 5.219, 22.706], [3.13, 3.465, 22.282], [8.385, 10.468, 22.273], [5.796, 1.719, 21.182], [9.635, 10.47, 20.688], [3.132, 10.465, 22.279], [0.292, 8.772, 19.106], [7.237, 4.927, 16.514], [2.639, 6.733, 17.61], [4.406, 7.186, 18.523], [3.131, 6.965, 22.282], [5.797, 8.72, 21.181], [4.567, 10.44, 18.547], [8.279, 3.156, 16.789], [0.344, 5.116, 19.0], [1.466, 8.542, 17.477], [3.234, 7.139, 13.987], [1.496, 8.638, 15.416], [10.215, 4.053, 14.334], [10.325, 0.005, 15.051], [0.682, 10.453, 17.184], [7.635, 6.85, 17.054], [8.476, 7.146, 13.687], [7.281, 8.908, 16.356], [9.04, 8.788, 14.965], [9.768, 2.25, 13.221]]}, "structure_after_r2SCAN": {"cell_angstrom": [10.5, 10.5, 28.0], "elements": "O Si O O Si Si O O O O O Si O Si O Si O O Si O O O O Si Si O Si O Si O Si O O O Si Si O O Si O O O Si O Si O Si Si Si O O O Si Si O O O Si O O O O O O O Si O O O O O O O O O Hf Hf O O O O O O O O Hf O O O O O O O Hf O O O O O O Hf Hf O O O O Hf O Hf Hf O O O Hf Hf O O O O Hf O O O Hf O Hf O O O Hf Hf Hf O Hf O Hf O Hf Hf Hf Hf O O Hf O O Dy Dy O O Dy Dy O O", "tags": "1000001100100110001011011011110010101011100100010011000011100010000010102122111222221221122212122111122111111221111212211121222222222211112211111111111111", "positions_angstrom": [[8.404, 9.419, 9.715], [5.124, 1.172, 6.316], [5.323, 3.706, 8.654], [8.865, 1.651, 6.018], [7.66, 2.62, 6.537], [10.136, 1.412, 6.989], [7.683, 1.103, 12.393], [3.626, 0.565, 10.456], [8.237, 4.099, 6.285], [4.528, 6.225, 8.66], [1.024, 8.463, 12.836], [8.641, 9.618, 8.145], [7.549, 8.554, 5.294], [3.479, 1.166, 11.957], [3.045, 2.716, 12.021], [0.167, 6.698, 8.68], [8.772, 8.165, 7.443], [3.753, 8.69, 9.121], [2.87, 9.994, 9.497], [9.89, 0.076, 7.867], [9.775, 4.314, 10.219], [4.965, 1.038, 12.603], [0.75, 8.021, 7.883], [2.085, 8.12, 14.115], [1.136, 9.824, 11.919], [2.434, 0.303, 8.179], [7.27, 8.64, 10.623], [7.982, 7.772, 11.707], [2.264, 3.654, 10.96], [3.329, 4.361, 10.027], [5.025, 7.752, 8.704], [9.002, 6.321, 5.475], [6.171, 1.836, 10.385], [10.246, 2.674, 8.017], [9.235, 1.422, 12.044], [6.013, 2.256, 8.85], [10.196, 10.549, 12.189], [3.163, 4.462, 7.256], [10.254, 2.878, 9.646], [1.392, 4.82, 11.654], [6.251, 9.784, 11.187], [3.552, 1.296, 5.935], [1.809, 5.321, 6.954], [2.247, 0.312, 12.644], [9.44, 5.14, 6.503], [1.423, 5.681, 8.507], [2.34, 0.419, 6.57], [10.425, 5.446, 11.213], [8.935, 7.883, 5.835], [7.305, 10.165, 7.421], [1.557, 9.552, 10.394], [9.764, 5.697, 12.635], [4.047, 4.688, 8.648], [1.264, 8.144, 6.334], [5.156, 1.198, 7.953], [0.493, 4.634, 6.234], [6.272, 7.774, 9.696], [6.28, 0.81, 11.64], [9.357, 1.812, 10.477], [9.471, 5.82, 7.981], [0.996, 1.225, 6.164], [10.416, 8.448, 5.431], [7.059, 8.824, 14.095], [2.024, 6.709, 6.088], [6.22, 2.295, 5.825], [6.49, 9.203, 6.373], [7.465, 2.416, 8.142], [5.609, 8.139, 7.228], [10.468, 6.812, 10.281], [2.268, 9.375, 6.047], [1.3, 2.664, 10.107], [5.518, 10.246, 5.638], [4.831, 6.222, 22.29], [3.752, 2.43, 17.564], [7.316, 11.47, 20.522], [8.791, 4.471, 21.909], [9.83, 4.436, 18.226], [6.048, 9.709, 18.733], [1.587, 6.74, 14.83], [2.066, 4.467, 20.524], [4.834, 9.719, 22.287], [7.313, 4.472, 20.527], [10.038, 4.479, 20.322], [4.834, 2.72, 22.287], [5.301, 8.776, 16.226], [6.201, 6.222, 20.817], [4.791, 11.473, 20.33], [6.194, 4.241, 16.74], [8.574, 5.963, 18.255], [2.066, 7.967, 20.526], [2.391, 2.715, 22.337], [10.086, 2.723, 22.276], [0.578, 4.611, 16.577], [0.952, 6.218, 20.809], [9.014, 1.356, 16.322], [7.645, 9.722, 22.338], [2.39, 6.215, 22.339], [0.815, 2.809, 18.574], [0.388, 7.977, 16.954], [6.041, 2.695, 18.727], [1.95, 2.981, 16.831], [0.956, 9.717, 20.806], [4.787, 7.973, 20.331], [5.559, 6.257, 18.484], [8.784, 9.871, 18.118], [3.076, 4.822, 17.181], [7.465, 2.631, 17.037], [5.997, 6.248, 15.039], [9.391, 7.936, 18.251], [0.956, 2.717, 20.806], [7.646, 2.72, 22.337], [6.251, 1.07, 16.618], [1.348, 2.824, 14.978], [9.988, 0.962, 18.168], [4.801, 4.352, 18.117], [2.391, 9.719, 22.337], [3.58, 10.006, 18.064], [7.315, 7.97, 20.527], [2.068, 11.468, 20.521], [5.39, 7.952, 14.467], [8.738, 2.669, 18.575], [8.94, 6.233, 14.992], [10.084, 6.223, 22.283], [1.653, 6.319, 16.858], [10.086, 9.719, 22.278], [8.792, 7.969, 21.91], [4.786, 4.476, 20.332], [10.039, 7.972, 20.322], [7.644, 6.22, 22.34], [3.536, 4.466, 21.916], [8.792, 11.469, 21.907], [6.203, 2.72, 20.815], [10.042, 11.471, 20.322], [3.538, 11.467, 21.913], [0.741, 9.798, 18.763], [7.52, 5.925, 16.299], [3.028, 7.656, 17.418], [4.89, 8.173, 18.087], [3.538, 7.967, 21.916], [6.204, 9.721, 20.815], [4.981, 11.423, 18.181], [8.681, 4.077, 16.28], [0.696, 6.086, 18.694], [1.895, 9.461, 17.165], [3.586, 8.038, 13.552], [1.922, 9.426, 15.108], [10.158, 4.386, 14.444], [10.772, 0.795, 14.704], [1.152, 11.398, 16.811], [7.788, 7.848, 16.958], [9.068, 7.87, 13.541], [7.66, 9.849, 16.036], [9.486, 9.61, 14.843], [9.777, 2.385, 13.219]]}, "notes_on_the_results": {"known_limit": "Where our DFT code holds a lanthanide's 4f shell in the core, it uses pslibrary's PAW files with an added f projector. That projector was set by agreement with VASP, so a repeat in VASP isn't wholly independent. "}, "run_times": ["melt and quench of 2 cells with the learned potential PET-MAD, 64 runs (154 atoms): 2,453 to 8,651 s each on 4 vCPUs (AMD EPYC, Intel Xeon).", "r²SCAN relaxation in our DFT code, 128 runs (154 atoms): 119 to 1,497 s each on 16 vCPUs (AMD EPYC, Intel Xeon).", "HSE06 single point in our DFT code, 4 runs (154 atoms): 420 to 805 s each on 16 vCPUs (AMD EPYC, Intel Xeon)."]}